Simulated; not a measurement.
{"formula": "Ca4PdPt2Ag", "space_group": "R-3m", "property": "Bader charges", "method": {"name": "r²SCAN, with Bader's analysis of the density", "program": "our DFT code", "known_error": "In our tests on over 100 crystals, our DFT code's and VASP's mean charges of an element differed by 0.01 e in the median, and by about 0.3 e at most, in perchlorates, where our DFT code's match a calculation with all the electrons."}, "notes": ["A Bader charge is not an oxidation state: in a salt it's usually smaller, and in an alloy it also counts how the atoms share the space.", "Our own script averages the atoms' charges, and gives any maximum of the density on a bond between two like atoms of a non-metal or metalloid to those atoms.", "Electrons between the atoms, as in an electride, count as an atom's unless the density has a maximum there.", "The values leave out spin–orbit coupling."], "values": {"mean_charges_e": {"Ca": 1.35, "Pd": -1.2, "Pt": -1.71, "Ag": -0.8}, "mean_basin_volumes_Å3": {"Ca": 13.3, "Pd": 28.1, "Pt": 33.1, "Ag": 27.1}}, "structure": {"cell": {"a": 4.978, "c": 24.38}, "sites": [["Ca", "6c", 0, 0, 0.1222], ["Ca", "6c", 0, 0, 0.3723], ["Pd", "3a", 0, 0, 0], ["Pt", "6c", 0, 0, 0.2483], ["Ag", "3b", 0, 0, 0.5]], "relaxed_in": "r²SCAN", "starting_structure": "a calculated one from the Alexandria database"}, "ground_state": {"method": "r²SCAN", "program": "our DFT code", "energy_above_hull_meV_per_atom": 28, "magnetic_order": "none"}, "run_times": {"this_property": ["Our DFT code, r²SCAN single point with Bader charges (8 atoms, 500 k-points): 20 s on 4 vCPUs (AMD EPYC)."]}}